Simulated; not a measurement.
{"step": "Ir(CH2CHCH2)2(CH2CHCH)* → Ir(CH2CHCH2)2* + CH2CHCH*", "face": "Ir(111)", "about": "Part of a network of reactions for the thermal atomic layer deposition of Ir on itself. The slab was cut from the crystal at rev-vdW-DF2's lattice (a = 3.859 Å), and is 11.1 Å thick, with its lowest 67% of atoms held. In rev-vdW-DF2's tests of this slab with Cl, CO and an adatom, a finer k-mesh than the energies' moved an energy of adsorption by up to 0.02 eV (1.0%), a wider cell (where the site was the same) by 0.05 eV (2.3%), and more held layers by 0.06 eV (2.9%), where the percentages are of those energies' mean size.", "method": "Plane-wave PAW DFT in our DFT code. rev-vdW-DF2 made the structures and vibrations, from starts that learned potentials proposed, and r²SCAN+rVV10, optB88-vdW and RPBE are single points on those structures. optB88-vdW is close kin to rev-vdW-DF2, so their agreement shows little, and RPBE has no dispersion, so it binds large fragments too weakly. A star marks what is adsorbed. Each fragment is alone in its cell on a clean face, where a film that grows is crowded and rough. Energies are electronic, with no zero-point energy unless they say so. The slab is Ir150, with its lowest 100 atoms held, in a cell of 1.61 nm² by 30 Å, with a dipole correction. Its k-mesh is 2×2 shifted for structures and 3×3 shifted for energies, which are extrapolated from a Gaussian smearing of 0.2 eV. Each energy had a search for lower electronic states. rev-vdW-DF2's also tested for a magnet, and the other methods have spin only where it found one. Wavenumbers are with the slab held still, so by the reduced mass the stretch of a bond to one of its atoms is too low, by up to about half where that atom is much the lighter. Reactants and products are each at their lowest found, and apart, from runs that aren't among those timed here. Atoms count as bonded within 1.22 times the sum of their covalent radii plus 0.1 Å, and hollows of different stacking aren't told apart.", "search": "The learned potential PET-MAD began 32 scans, and refined the lowest, which it also tried at 24 other places. Another learned potential climbed from 32 copies of the lowest tops. DFT tried 2 of the lowest paths, and a lower one may exist. Moves between sites and conformers are taken to be faster than the step. One calculator jumped between all these structures, which is the likely cause of any warning on its trajectory's energy.", "known_errors": ["Against 15 barriers of small molecules on Ru, Rh, Ir and NiAl, derived from measurements (three are those of functionals that match molecular beams, one of them RPBE), the mean absolute error was 0.41 eV (46% of the mean size) in rev-vdW-DF2, 0.50 (55%) in r²SCAN+rVV10, 0.35 (39%) in optB88-vdW and 0.16 (18%) in RPBE. On average rev-vdW-DF2 put the 7 from the gas 0.56 eV (77%) too low, the 5 splittings on the surface 0.29 eV (31%) too low and the 3 recombinations 0.28 eV (22%) too high. In rev-vdW-DF2, 29 differences between them of over 0.2 eV (0.87 on average) were 58% off, and 86% had the right sign. So rev-vdW-DF2 missed our pass mark (0.2 eV and 25%, with differences under 50% off and 85% right in sign). RPBE met it. Trends between faces are barely tested. No measured case had a halogen, a precursor or a large ligand, or was on Mo or a silicide.", "In all 26 whole reactions that were checked against tabulated enthalpies (of metal halides, carbonyls and RuO₄), all four methods put the way from the gaseous precursor to the film too far uphill, by a mean 1.6 to 1.9 eV a molecule (47% to 57% of the mean size). Their spread doesn't show this error, and how it's shared among the steps is unknown.", "A random 162 steps were searched again on PET-MAD alone, about three times as hard and from another seed. In rev-vdW-DF2 its top was over 0.1 eV lower (about 14% of a typical barrier) in 24, and that much higher in 11. Only 10 of the lower ones were converged saddles that lead to the products, and those were at most 0.5 eV lower.", "As a test of the program alone, VASP made r²SCAN+rVV10 single points on the same structures for 1099 steps of smaller fragments without spin. Its barriers differed from our DFT code's by a mean 0.004 eV (0.6% of their mean size), and by at most 0.03."], "outcome": "The top is a saddle that was converged on DFT's forces, with a negative curvature along its mode. DFT relaxations from its two sides gave the structures before and after it. Those could stop at 0.05 eV/Å, so either may be a shelf and no true minimum.", "top_above_the_reactants_eV": {"rev-vdW-DF2": 0.45, "r²SCAN+rVV10": 0.52, "optB88-vdW": 0.31, "RPBE": 0.19, "range": "0.33 eV, 90% of their mean size (0.21 eV without RPBE)"}, "reaction_energy_eV": {"rev-vdW-DF2": -0.5, "r²SCAN+rVV10": -0.6, "optB88-vdW": -0.48, "RPBE": -0.7, "range": "0.22 eV, 39% of their mean size (0.12 eV without RPBE)", "signs": "agree"}, "rates": {"about": "By transition-state theory, at kT/h over the highest in free energy of the top and the two sides, with no tunnelling, diffusion or count of equivalent paths. Where two fragments meet, a constant is per site, and is to be multiplied by both coverages. The adsorbate's atoms vibrate harmonically on a rigid slab, with imaginary modes and those under 50 cm⁻¹ raised to that, which understates the entropy of what is loosely bound.", "°C": [200, 300, 400], "forward": {"rev-vdW-DF2_zero_point_change_to_the_top_eV": -0.04, "rev-vdW-DF2_prefactor_over_the_top_at_300_°C_per_s": "4.3e+13", "log10_rate_constant_per_s": {"rev-vdW-DF2": [9.1, 10.0, 10.6], "r²SCAN+rVV10": [8.4, 9.4, 10.1], "optB88-vdW": [10.6, 11.2, 11.7], "RPBE": [11.9, 12.3, 12.5], "range": [3.5, 2.9, 2.4], "range_without_RPBE": [2.2, 1.8, 1.6]}}, "backward": {"rev-vdW-DF2_zero_point_change_to_the_top_eV": 0.01, "rev-vdW-DF2_prefactor_over_the_top_at_300_°C_per_s": "9.5e+12", "log10_rate_constant_per_s": {"rev-vdW-DF2": [2.7, 4.5, 5.8], "r²SCAN+rVV10": [0.9, 3.0, 4.6], "optB88-vdW": [4.4, 5.9, 7.0], "RPBE": [3.3, 5.1, 6.3], "range": [3.5, 2.9, 2.4], "range_without_RPBE": [3.5, 2.9, 2.4]}}}, "in_rev-vdW-DF2": {"apart": {"Ir(CH2CHCH2)2(CH2CHCH)*": "Ir to 3 Ir; C to 1 Ir (×5)", "Ir(CH2CHCH2)2*": "Ir to 3 Ir; C to 1 Ir (×3)", "CH2CHCH*": "C to 2 Ir; C to 1 Ir (×2)"}, "along_the_path": {"before": {"eV_against_the_top_on_the_structures_mesh": -0.33, "parting_Ir1–C18_Å": 2.32, "bonded": "Ir to 3 Ir; C to 1 Ir (×4)"}, "top": {"eV_against_the_top_on_the_structures_mesh": 0.0, "parting_Ir1–C18_Å": 3.69, "bonded": "Ir to 3 Ir; C to 1 Ir (×4)"}, "after": {"eV_against_the_top_on_the_structures_mesh": -0.66, "parting_Ir1–C18_Å": 4.45, "bonded": "Ir to 3 Ir; C to 1 Ir (×4); C to 2 Ir"}}, "at_the_top": {"bonds_to_the_slab_Å": {"Ir1–Ir(s)": [2.59, 2.61, 2.64], "C7–Ir(s)": [2.13], "C15–Ir(s)": [2.14], "C18–Ir(s)": [2.02], "C22–Ir(s)": [2.12]}, "own_bonds_Å": {"Ir1–C2": 2.14, "Ir1–C5": 2.18, "C2–C5": 1.43, "C5–C7": 1.49, "Ir1–C10": 2.16, "Ir1–C13": 2.25, "C10–C13": 1.42, "C13–C15": 1.49, "C18–C20": 1.36, "C20–C22": 1.48}, "bader_charge_e": -0.23, "bader_charges_e": {"Ir1": 0.3, "C2": -0.12, "C5": -0.07, "C7": -0.1, "C10": -0.1, "C13": -0.05, "C15": -0.1, "C18": -0.19, "C20": -0.03, "C22": -0.12}, "work_function_eV": {"clean": 5.75, "with_it": 4.74}, "d_band_centre_of_the_bonded_atoms_when_clean_eV": -2.13, "largest_move_of_a_slab_atom_Å": 0.12, "wavenumbers_cm-1": "86i 65 72 93 102 126 140 151 159 180 224 239 265 317 334 390 405 417 438 467 508 516 548 582 675 678 681 693 753 761 868 878 879 889 933 942 943 958 996 1029 1035 1054 1066 1078 1158 1164 1173 1186 1215 1260 1337 1353 1363 1389 1394 1436 1456 1484 2901 2916 2928 2930 2958 2984 2987 2989 3005 3016 3016 3033 3071 3095", "structure_Å": "Ir1 0.00 0.00 2.09; C2 -0.85 0.77 3.89; H3 -1.53 0.06 4.37; H4 -0.08 1.18 4.55; C5 -1.32 1.58 2.82; H6 -0.82 2.55 2.68; C7 -2.70 1.52 2.25; H8 -3.23 0.62 2.58; H9 -3.27 2.41 2.57; C10 1.04 -1.29 3.48; H11 2.03 -1.57 3.08; H12 1.06 -0.83 4.47; C13 -0.08 -2.04 3.05; H14 -1.00 -1.97 3.64; C15 0.04 -3.29 2.25; H16 1.00 -3.78 2.48; H17 -0.78 -3.97 2.50; C18 3.10 2.00 2.05; H19 3.80 1.34 2.59; C20 2.57 3.05 2.72; H21 2.87 3.19 3.77; C22 1.58 4.02 2.19; H23 0.57 3.81 2.60; H24 1.82 5.04 2.53; Ir(s) -1.36 -0.82 0.04; Ir(s) 1.45 -0.82 0.05; Ir(s) 0.03 1.59 0.02; Ir(s) -2.71 1.58 0.12; Ir(s) 0.04 -3.17 0.12; Ir(s) 2.80 1.58 0.09; Ir(s) 1.40 3.96 0.09"}}, "notes": ["Whatever has over nine atoms other than H is in a wider cell than the rest. Each energy is taken against its own cell's clean slab."], "run_times": ["a search for a fragment's poses with the learned potential PET-MAD (174 atoms): 2,758 s on 16 vCPUs (AMD EPYC).", "a search for a step's saddles with the learned potential PET-MAD (174 atoms): 3,886 s on 16 vCPUs (AMD EPYC).", "rev-vdW-DF2 search for a saddle and its ends in our DFT code, with the learned potential PET-MAD choosing the steps, 2 runs (174 atoms): 2,567 to 2,729 s each on 16 vCPUs (AMD EPYC).", "rev-vdW-DF2 relaxation of a slab in our DFT code (150 atoms): 177 s on 16 vCPUs (AMD EPYC).", "a run of our DFT code that needed more memory, 2 runs (150 to 174 atoms): 260 to 364 s each on 16 vCPUs (AMD EPYC).", "rev-vdW-DF2 single point on a slab in our DFT code, with a search for lower electronic states, 2 runs (150 to 174 atoms): 962 to 1,230 s each on 32 vCPUs (AMD EPYC).", "r²SCAN+rVV10 single point on a slab in our DFT code, with a search for lower electronic states, 2 runs (150 to 174 atoms): 475 to 925 s each on 16 vCPUs (AMD EPYC).", "optB88-vdW single point on a slab in our DFT code, with a search for lower electronic states, 2 runs (150 to 174 atoms): 189 to 460 s each on 16 vCPUs (AMD EPYC).", "RPBE single point on a slab in our DFT code, with a search for lower electronic states, 2 runs (150 to 174 atoms): 123 to 301 s each on 16 vCPUs (AMD EPYC).", "rev-vdW-DF2 single point on a slab in our DFT code, with a search for lower electronic states (150 atoms): 111 s on 16 vCPUs (AMD EPYC).", "searches for saddles and their ends with a learned potential, and not DFT (174 atoms): 28 s on one shared H100.", "rev-vdW-DF2 force constants of an adsorbate by finite differences in our DFT code, 4 runs (174 atoms): 2,728 to 4,152 s each on 16 vCPUs (AMD EPYC)."]}